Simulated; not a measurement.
{"formula": "Si2ON2", "space_group": "Cmc2_1", "property": "point defect", "of": {"defect": "Si on N's site"}, "method": {"name": "r²SCAN supercell at one k-point, searched from several starting structures in PBEsol, relaxed in VASP, given its energies by single points in our DFT code, corrected for its size, and set against HSE06's band edges, with VASP's changes of energy in a larger supercell of 160 atoms", "program": "VASP 6.6.1 for the supercells' structures, with our DFT code for their energies, our DFT code for the band edges and the permittivity, and pydefect 0.10.1 for the correction", "known_error": "This sort of defect wasn't checked systematically, but donors' levels deeper than 0.1 eV were 0.4 eV from measured ones on average, and anion vacancies' 0.6 eV; formation energies were 0.5 eV off for Schottky and Frenkel pairs, nearly all in halides, and a like calculation of neutral oxygen vacancies was 0.8 eV off; those tests had no larger supercell. All those tests but the oxygen vacancies' had VASP's energies for the supercells, and not our DFT code's. The cells weren't relaxed again in our DFT code, which would usually change the energies only slightly. A capture's relaxation and emission peak are more sensitive to that."}, "notes": ["Charges from +3 to −1 were calculated, in a supercell of 80 atoms whose images lie 10.5 Å apart. There, at one mean-value k-point, away from Γ, VASP relaxed 37 defect structures with PBEsol, and then, with r²SCAN, the best at each charge that the defect held. A relaxation stops, often at its first step in the second functional, once it is predicted to gain under 4 meV more in the first or 8 meV in the second, and that gain is counted. One that runs out of steps may have up to 50 meV left. The size correction (after Kumagai and Oba) uses a static permittivity of 5.3 to 6.4 by axis.", "N₂ and O₂ are taken as no richer than at 1000 K and 1 bar, and all else is at 0 K.", "The remaining notes are on the crystal's structure and ground state.", "The gap in r²SCAN is typically 20 to 30% too narrow, by our tests."], "structure": {"cell": {"a": 8.885, "b": 5.501, "c": 4.856}, "sites": [["Si", "8b", 0.1768, 0.1506, 0], ["O", "4a", 0, 0.2108, 0.0513], ["N", "8b", 0.2183, 0.1241, 0.6552]], "relaxed_in": "r²SCAN", "starting_structure": "a measured one from the Crystallography Open Database"}, "values": {"host_band_gap_eV": 6.61, "stable_charges": [3, 2, 1, 0, -1], "further_charges_may_be_stable": true, "transition_levels": [{"charges": "+3/+2", "above_valence_band_eV": 1.11, "below_conduction_band_eV": 5.5}, {"charges": "+2/+1", "above_valence_band_eV": 1.13, "below_conduction_band_eV": 5.48}, {"charges": "+1/0", "above_valence_band_eV": 1.67, "below_conduction_band_eV": 4.94}, {"charges": "0/-1", "above_valence_band_eV": 3.18, "below_conduction_band_eV": 3.43}], "formation_energy_with_fermi_level_at_valence_band_top_eV": {"+3": 1.14, "+2": 2.25, "+1": 3.38, "0": 5.04, "-1": 8.22}, "formation_energy_with_fermi_level_in_mid_gap_eV": 4.92, "growth_for_these_energies": {"favours_the_defect": "most", "chemical_potentials_from_elements_at_0_K_eV": {"Si": 0.0, "N": -2.31}, "in_equilibrium_with": ["elemental Si", "solid SiO₂ from the Materials Project"]}, "opposite_growth": {"chemical_potentials_from_elements_at_0_K_eV": {"Si": -1.71, "N": -1.03}, "in_equilibrium_with": ["N₂ gas at 1000 K and 1 bar", "solid SiO₂ from the Materials Project"], "adds_to_formation_energy_eV": 2.99}, "unpaired_electrons": {"+3": 0, "+2": 1, "+1": 0, "0": 1, "-1": 0}, "capture_of_a_carrier": {"charge_before": 0, "captures": "electron", "zero_phonon_line_eV": 3.43, "relaxation_energy_eV": 1.04, "mean_phonon_energy_meV": 71, "huang_rhys_factor": null, "classical_barrier_to_nonradiative_capture_eV": null, "emission_peak_if_radiative_eV": 2.39, "emission_width_at_300_K_eV": 0.68}}, "ground_state": {"method": "r²SCAN", "program": "our DFT code", "energy_above_hull_meV_per_atom": 0, "magnetic_order": "none"}, "notes_on_the_results": {"notes": ["Aligned by the mean electrostatic potential, HSE06's valence-band top lies 0.71 eV below r²SCAN's, and its conduction-band bottom 0.27 eV above r²SCAN's, whose gap is 5.63 eV with the supercell's settings. Unless it is said below, a deep level stays put while those edges move, so its depth changes by that edge's shift.", "The formation energies and levels are from single points in our DFT code with r²SCAN, at the same k-point, on the structures that VASP relaxed: the perfect cell's and the defect's at charges of +3, +2, +1, 0 and −1. The elements' energies are our DFT code's too, as the chemical potentials are. The structures, the spins, the orbitals that decide which states count, the changes in the larger supercell and the relaxation that follows a capture are VASP's. So are r²SCAN's own gap and band edges above, and the energy by which the perfect crystal traps a carrier, which therefore compares only roughly with the energies here.", "With r²SCAN, VASP also relaxed the states that are stable or nearly so in a larger supercell, of 160 atoms whose images lie 13.2 Å apart, and corrected them likewise. That changed their energies by −0.08 eV at +3, +0.06 eV at +2, +0.08 eV at +1, −0.07 eV at 0 and −0.03 eV at −1. The results include those changes, while the structures, the relaxation that follows a capture and any other state's energy are the first cell's. Counting from the valence-band top, the first cell alone gave (+3/+2) at 0.97 eV; (+2/+1) at 1.11 eV; (+1/0) at 1.82 eV; (0/−1) at 3.14 eV. A still larger cell might move (+3/+2) and (+1/0) by up to as much again, either way.", "At a charge of −1, it has 3 Si at 2.16 to 2.22 Å, where N had 3 Si at 1.72 Å, and lies 1.2 Å off the site. At a charge of 0, with one unpaired electron and 63% of the atoms' spin on one Si, it has 3 Si at 2.16 to 2.21 Å, where N had 3 Si at 1.72 Å, and lies 1.0 Å off the site. At a charge of +1, it has 1 O at 1.84 Å, where N had 3 Si at 1.72 Å, and lies 1.5 Å off the site. At a charge of +2, with one unpaired electron and 47% of the atoms' spin on one Si, it has 1 O at 1.79 Å and 1 N at 1.98 Å, where N had 3 Si at 1.72 Å, and lies 1.8 Å off the site. At a charge of +3, it has 2 O at 1.95 to 2.25 Å and 1 N at 2.12 Å, where N had 3 Si at 1.72 Å, and lies 2.8 Å off the site.", "At a charge of 0 the defect can capture an electron from the conduction-band bottom, which frees 3.43 eV. The atoms then move, by 2.4 amu^½ Å in mass-weighted distance, and give 1.04 eV to phonons, so the emission peaks at 2.39 eV. Of that relaxation, 0.31 eV is the correction for the cell's size, mostly for the ions' polarisation beyond it. The motion and its forces are only those within the cell. By the forces that set off that motion, the phonons' mean energy is 71 meV. That makes the band 0.64 eV wide at half its height in the cold, and 0.68 eV at 300 K. The classical barrier to capture and the Huang–Rhys factor are too sensitive to the small forces that were left on the initial structure to be given. Any error in HSE06's gap passes into these energies. Stiff modes rule the phonons' mean energy, so a Huang–Rhys factor made from it would be a lower bound. The electron is taken from its band's edge, though by this method it first traps itself in this crystal, by perhaps 0.17 eV, which would lower the zero-phonon line by as much. In our tests in GaN, this method's emission peaks were 0.15 to 0.9 eV too low.", "The size correction reaches 3.0 eV in the first supercell, so the energy at a charge of +3 and +2 is less sure. The charge +2 is stable by only 0.01 eV, which is within this method's error, so it may not be stable at all. No charge more positive than +3 was calculated, though it may reach one, so a level may be missing, and the formation energy too high. At a charge of +3 it has moved so far that it is really an interstitial beside a vacancy. Only the nearest neighbours are listed, so longer bonds may be left out. HSE06 often makes so wide a gap too narrow, by a few tenths of an eV or, in the widest, by over 2 eV, so levels may lie further from one edge or both than is given, and one just inside the true gap may be missed. The edges' error also passes into the formation energies of charged states, and of those with a shallow or localised carrier."]}, "run_times": {"this_property": ["Our DFT code, r²SCAN single point, 7 runs: from 4 s (10 atoms, 72 k-points) to 1.9 min (80 atoms, 1 k-point, spin-polarised, charged cell) on 4 vCPUs, summing to 5.2 min.", "Our DFT code, HSE06 single point with band energies (10 atoms, 60 k-points, bands at 2 k-points): 28 s on 16 vCPUs (AMD EPYC).", "Our DFT code, r²SCAN single point with band energies (10 atoms, 180 k-points, bands at 4 k-points): 5 s on 4 vCPUs (AMD EPYC).", "Our DFT code, r²SCAN DFPT Γ-point phonons, permittivity and Born charges with their ground state (10 atoms, 72 k-points, further k-points of its own for the field's response): 14 s on 16 vCPUs (AMD EPYC).", "pydefect, finite-size charge corrections, 43 runs: 2 to 3 s each on 4 vCPUs, summing to 88 s.", "Its runs, timed or not, include those on the perfect crystal, and any on an element, but not those behind its hull of competing phases."]}}